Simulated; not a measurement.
{"formula": "MgSc2Zr3N6", "space_group": "C2/m", "property": "plasma frequency and Fermi velocity", "method": {"name": "r²SCAN", "program": "The DFT code and BoltzTraP2 26.3.1", "known_error": "In our tests on 28 metals, its plasma frequencies missed the measured ones by 13% in the median and were mostly too high, most of all in the magnets Fe and FeSn, at 1.7 and 2.6 times the measured."}, "notes": ["BoltzTraP2 interpolated the bands from 1132 irreducible k-points. The sums over the Fermi surface are at 300 K, without spin–orbit coupling. The plasma frequency is Drude's, unscreened. All electrons are taken to have one mean free path λ, which isn't calculated. Correlations that make electrons heavier are left out."], "structure": {"cell": {"a": 13.958, "b": 3.205, "c": 6.395, "beta": 103.09}, "sites": [["Mg", "2a", 0, 0, 0], ["Sc", "4i", 0.3345, 0, 0.6686], ["Zr", "2c", 0, 0, 0.5], ["Zr", "4i", 0.3353, 0, 0.166], ["N", "4i", 0.1673, 0, 0.0824], ["N", "4i", 0.1663, 0, 0.584], ["N", "4i", 0.4996, 0, 0.253]], "relaxed_in": "r²SCAN", "starting_structure": "a calculated one from the Alexandria database"}, "values": {"plasma_frequency_eV": 5.13, "rms_fermi_velocity_1e5_m_per_s": 7.71, "resistivity_times_mean_free_path_1e-16_ohm_m2": 14.8, "lowest_plasma_frequency_eV": 4.98, "highest_plasma_frequency_eV": 5.37, "resistivity_times_mean_free_path_along_best_axis_1e-16_ohm_m2": 13.6, "resistivity_times_mean_free_path_along_worst_axis_1e-16_ohm_m2": 15.6}, "ground_state": {"method": "r²SCAN", "program": "dft", "energy_above_hull_meV_per_atom": 19, "magnetic_order": "none"}, "notes_on_the_results": {"notes": ["The plasma frequency is 5.37 eV along b, 5.03 at 15° from [101] and 4.98 at 26° from [10−1], with a root mean square of 5.13. On their own k-mesh, these sums have 0.20 states per eV and atom at the Fermi level.", "The resistivity times λ is 13.6 × 10⁻¹⁶ Ω m² along b, 15.4 at 6° from c and 15.6 at 6° from the normal to the bc plane, with a harmonic mean of 14.8."]}, "run_times": {"this_property": ["r²SCAN single point with band energies, 5 runs (12 atoms, 288 k-points): from 11 s (bands at 168 k-points) to 25 s (bands at 1,132 k-points) on 16 vCPUs (AMD EPYC), summing to 72 s.", "BoltzTraP2, band interpolation and Boltzmann transport, 3 runs (12 atoms, 3 bands): from 5 s (168 irreducible k-points) to 10 s (1,132 irreducible k-points) on 4 vCPUs (AMD EPYC), summing to 21 s.", "Together these used 21 vCPU-minutes."]}}